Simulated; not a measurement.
{"formula": "Ge(NH3)2F4", "space_group": "P2_1/c", "property": "spin–orbit splittings at the band edges", "method": {"name": "r²SCAN with spin–orbit coupling", "program": "dft", "known_error": "In our tests on 11 semiconductors with no atom heavier than tellurium, r²SCAN's split-off energies were typically 5% under the measured ones (in Carrier and Wei, arXiv:cond-mat/0403409), while its gaps are usually too narrow, and its spin splittings have had only one test against measurement (Sakano et al., arXiv:1205.3005)."}, "notes": ["The bands, and so the gap, were made self-consistent with spin–orbit coupling, with no atom moved.", "The crystal has an inversion, which with time reversal keeps every level twofold, so no band's spins are split.", "The remaining notes are on the crystal's structure and ground state.", "In a crystal of molecules, the gap in r²SCAN+rVV10 was typically 35 to 45% narrower than by G₀W₀ in our tests."], "structure": {"cell": {"a": 5.044, "b": 7.233, "c": 6.466, "beta": 98.59}, "sites": [["Ge", "2a", 0, 0, 0], ["N", "4e", 0.2485, 0.0412, 0.2586], ["H", "4e", 0.2056, 0.5534, 0.8666], ["H", "4e", 0.232, 0.1727, 0.3134], ["H", "4e", 0.4403, 0.0194, 0.2294], ["F", "4e", 0.1186, 0.736, 0.5026], ["F", "4e", 0.2567, 0.073, 0.8471]], "relaxed_in": "r²SCAN+rVV10", "starting_structure": "a guess, made by putting other elements into another crystal's structure, and relaxing or resizing it with learned potentials"}, "values": {"r²SCAN_gap_without_the_coupling_eV": 6.76, "r²SCAN_gap_with_the_coupling_eV": 6.76, "valence_top_at": "Γ", "conduction_bottom_at": "Γ", "valence_spin_splitting_meV": 0, "valence_spin_splitting_coefficient_α_eV_Å": 0, "conduction_spin_splitting_meV": 0, "conduction_spin_splitting_coefficient_α_eV_Å": 0}, "ground_state": {"method": "r²SCAN+rVV10", "program": "dft", "energy_above_hull_meV_per_atom": 0, "magnetic_order": "none"}, "notes_on_the_results": {"notes": ["Without the coupling, neither edge is a threefold level that lies clear of the other bands, so no split-off energy is given."]}, "run_times": {"this_property": ["r²SCAN single point (26 atoms, 40 k-points): 12 s on 4 vCPUs (Intel Xeon).", "r²SCAN single point (26 atoms, 168 k-points): 13 s on 16 vCPUs (Intel Xeon).", "r²SCAN single point with band energies (26 atoms, 40 k-points, bands at 102 k-points): 6 s on 16 vCPUs (Intel Xeon).", "r²SCAN single point with band energies (26 atoms, 40 k-points, bands at 5 k-points): 12 s on 4 vCPUs (Intel Xeon).", "r²SCAN+SOC single point with band energies (26 atoms, 40 k-points, with a search for the band edges over many further k-points): 24 s on 16 vCPUs (Intel Xeon).", "Together these used 13 vCPU-minutes."]}}